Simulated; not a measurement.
{"formula": "CdZnS2", "space_group": "Pna2_1", "property": "doping limits", "method": {"name": "r²SCAN supercells of the charged native defects, at one k-point, corrected for their size, and set against HSE06's band edges", "program": "VASP 6.6.1, with our DFT code for the band edges and the permittivity, and pydefect 0.10.1 for the correction", "known_error": "Where two crystals' limits differed by 0.75 eV or more, the one with the lower value had reached the higher measured carrier density in 26 of 26 p-type pairs, mostly against three oxides, and 36 of 47 n-type ones, and in wide gaps the limits can be too hopeful by 0.7 eV or more."}, "notes": ["The limits are from vacancies of Cd, Zn and S; interstitial Cd, Zn and S; the antisites S on Cd, S on Zn, Cd on S and Zn on S. Net charges are in brackets, with any spin. With its electrons paired, each is taken at its usual charges, or, if it has none, at growing charges of both signs, up to one that is too great for it, and beyond 4 only as far as its ions' full charges lead. Unpaired electrons are tried where one of those states has a level for them. A listed state needn't be the defect's stable one anywhere in the gap, and at a high charge may include carriers that the host traps beside it. The supercell has 48 atoms, and its images lie 9.5 Å apart. There, at one mean-value k-point, away from Γ, VASP relaxed 69 defect structures with PBEsol, and then, with r²SCAN, each defect's best at each charge that it held. A relaxation stops, often at its first step in the second functional, once it is predicted to gain under 4 meV more in the first or 8 meV in the second, and that gain is counted. One that runs out of steps may have up to 50 meV left. The size correction (after Kumagai and Oba) uses a static permittivity of 8.6 to 9.2 by axis.", "A limit is the Fermi level at which the first of these native defects costs nothing, and says nothing of whether a dopant dissolves or is shallow.", "The remaining notes are on the crystal's structure and ground state.", "The gap in r²SCAN is typically 20 to 30% too narrow, by our tests."], "caution": "Some of these results are doubtful; see the notes after them.", "structure": {"cell": {"a": 6.866, "b": 7.988, "c": 6.5}, "sites": [["Cd", "4a", 0.0876, 0.1235, 0], ["Zn", "4a", 0.0781, 0.6261, -0.0003], ["S", "4a", 0.0678, 0.6115, 0.6402], ["S", "4a", 0.097, 0.1386, 0.6083]], "relaxed_in": "r²SCAN", "starting_structure": "a calculated one from the Alexandria database"}, "values": {"host_band_gap_eV": 2.69, "p_type_limit_above_valence_band_eV": -0.25, "n_type_limit_below_conduction_band_eV": -0.36, "growth_for_these_limits": "the best for each doping"}, "ground_state": {"method": "r²SCAN", "program": "our DFT code", "energy_above_hull_meV_per_atom": 6, "magnetic_order": "none"}, "notes_on_the_results": {"notes": ["Aligned by the mean electrostatic potential, HSE06's valence-band top lies 0.42 eV below r²SCAN's, and its conduction-band bottom 0.19 eV above r²SCAN's, whose gap is 2.07 eV with the supercell's settings. The chemical potentials are bounded by the crystal's competing phases, calculated in our DFT code with r²SCAN at 0 K. Any lower form of its own formula is ignored. These energies put the crystal 6 meV per atom above its competing phases of other formulas, which is within the functional's error, so it is taken as level with them, which narrows the chemical potentials' range or fixes them.", "p-type limit: −0.25 eV, counted from the valence-band top into the gap, and so inside the band. Only with the Fermi level there would the S vacancy (2+) cost nothing. In a gap this wide, the error in that edge leaves it open whether p-type doping is hindered. This is with chemical potentials, counted from the elements at 0 K, of −1.62 eV for Cd, −1.96 eV for Zn and 0.00 eV for S, in equilibrium with elemental S, solid CdS from the Materials Project and solid ZnS from the Materials Project.", "In that growth, with the Fermi level at the valence-band top, the formation energies, in the order in which the donors would pin it, are 0.49 eV for the S vacancy (2+), 0.51 eV for interstitial Cd (2+), 0.63 eV for interstitial Zn (2+), 1.88 eV for Zn on S (4+), 1.06 eV for S on Zn (2+), 2.45 eV for Cd on S (4+), 1.23 eV for S on Cd (2+), 2.68 eV for Cd on S (3+, spin 1/2), 2.33 eV for Cd on S (2+), 3.60 eV for Zn on S (3+, spin 1/2), 1.40 eV for S on Cd (+, spin 1/2), 1.40 eV for S on Zn (+, spin 1/2), 3.15 eV for Zn on S (2+), 2.24 eV for the S vacancy (+, spin 1/2), 2.49 eV for interstitial Zn (+, spin 1/2), 2.58 eV for interstitial Cd (+, spin 1/2), 4.18 eV for Cd on S (+, spin 1/2) and 4.73 eV for Zn on S (+, spin 1/2). Where a defect costs more at a greater charge, by these energies it never takes that charge with the Fermi level in the gap. Around the S vacancy (2+), its 2 nearest Zn (at first 2.34 Å away) move about 0.6 Å outwards, and its 2 nearest Cd (at first 2.55 Å away) move about 0.65 Å outwards.", "n-type limit: −0.36 eV, counted from the conduction-band bottom into the gap, and so inside the band. Only with the Fermi level there would the Cd vacancy (2−) cost nothing. In a gap this wide, the error in that edge leaves it open whether n-type doping is hindered. This is with chemical potentials, counted from the elements at 0 K, of 0.00 eV for Cd, −0.34 eV for Zn and −1.62 eV for S, in equilibrium with elemental Cd, solid CdS from the Materials Project and solid ZnS from the Materials Project.", "In that growth, with the Fermi level at the conduction-band bottom, the formation energies, in the order in which the acceptors would pin it, are 0.72 eV for the Cd vacancy (2−), 0.74 eV for the Zn vacancy (2−), 2.04 eV for the S vacancy (2−), 3.78 eV for the S vacancy (3−, spin 1/2), 5.40 eV for Zn on S (4−), 4.29 eV for Zn on S (3−, spin 1/2), 5.83 eV for Cd on S (4−), 4.42 eV for Cd on S (3−, spin 1/2), 3.30 eV for interstitial S (2−), 3.51 eV for Zn on S (2−), 3.54 eV for Cd on S (2−), 1.89 eV for the S vacancy (−, spin 1/2), 2.33 eV for the Zn vacancy (−, spin 1/2), 2.33 eV for the Cd vacancy (−, spin 1/2), 3.02 eV for Cd on S (−, spin 1/2), 3.12 eV for Zn on S (−, spin 1/2) and 3.77 eV for interstitial S (−, spin 1/2). Where a defect costs more at a greater charge, by these energies it never takes that charge with the Fermi level in the gap. Around the Cd vacancy (2−), its 4 nearest S (at first 2.54 Å away) move about 0.1 Å inwards.", "HSE06 often falls short in a gap this wide. DD-RSH-CAM, a hybrid whose exact exchange follows the crystal's screening in r²SCAN, puts the band edges 3.3 eV apart, by our DFT code and without spin–orbit coupling. With its edges in place of HSE06's, the same defects would give a p-type limit of 0.17 eV and an n-type limit of −0.13 eV. In our tests on four oxides and nitrides, published n-type limits lay within about 0.2 eV of DD-RSH-CAM's, and three p-type ones between the two hybrids'.", "S on Cd (4+), S on Cd (3+), S on Zn (4+) and S on Zn (3+) are left out, since each doesn't hold that charge here, and takes electrons from the valence band or from distant atoms. Whether a defect holds a charge was tested only in PBEsol or r²SCAN, so a state that is left out might be held with the Fermi level between r²SCAN's band edge and HSE06's. The p-type limit lies beyond r²SCAN's own band edge, so such a state could pin the Fermi level sooner. A hole or an electron in a wide orbital that is made of a band's own states is taken to move with that band's edge from r²SCAN to HSE06. The formation energies above include that change, which is 0.19 eV for the S vacancy (3−, spin 1/2)."]}, "run_times": {"this_property": ["Our DFT code, r²SCAN single point (16 atoms, 36 k-points): 22 s on 4 vCPUs (AMD EPYC).", "Our DFT code, HSE06 single point (16 atoms, 36 k-points): 91 s on 16 vCPUs (AMD EPYC).", "Our DFT code, r²SCAN single point with band energies (16 atoms, 54 k-points, bands at 4 k-points): 28 s on 4 vCPUs (AMD EPYC).", "Our DFT code, r²SCAN DFPT Γ-point phonons, permittivity and Born charges with their ground state (16 atoms, 48 k-points, 150-point k-mesh for the density and further k-points of its own for the field's response): 2.8 min on 16 vCPUs (AMD EPYC).", "pydefect, finite-size charge corrections, 104 runs: 2 to 3 s each on 4 vCPUs, summing to 3.8 min.", "Our DFT code, r²SCAN DFPT permittivity and Born charges with their ground state (16 atoms, 48 k-points, 150-point k-mesh for the density and further k-points of its own for the field's response): 89 s on 16 vCPUs (AMD EPYC).", "Our DFT code, RPA@r²SCAN dielectric matrix at one q-point with its ground state (16 atoms, 2 k-points, 1,487 empty bands, 150 eV screening cutoff): 37 s on 16 vCPUs (Intel Xeon).", "Our DFT code, DD-RSH-CAM single point (16 atoms, 36 k-points): 2.0 min on 16 vCPUs (AMD EPYC).", "Its runs, timed or not, include those on the perfect crystal, and any on an element, but not those behind its hull of competing phases."]}}